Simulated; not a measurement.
{"material": "Fm-3m Rh(111) on Fm-3m Al(111)", "family": "joints between two conductors", "design": {"substrate": "Al", "film": "Rh", "fit": 1}, "method": "One abrupt interface between two stoichiometric slabs in vacuum, at 0 K, with the film strained to the substrate. Indices are on the axes of each space group's standard setting. Each crystal was relaxed beforehand in r²SCAN+rVV10 in VASP. The learned potential PET-MAD ranked its faces and endings, and with D3 chose the arrangement, and but for magnetic metals and some other magnets set the film's thinning and inner displacements and each slab's far face, which DFT holds as they are. r²SCAN+rVV10 in our DFT code (PAW, 480 eV, dipole correction) relaxed up to 6 Å on each side of the interface, and the same atoms of each slab alone, for up to three pairs of endings. The values are those of the pair with the highest work of separation less the cost of its two cuts, which is the potential's less what the bare slabs gain in DFT.", "check_against_measurements": {"summary": "The works were compared with published values for 30 pairs. The 6 pairs of solid elements, whose values rest on estimated surface energies, were 0.27 J/m² off (root mean square), but the 24 of a metal on a carbide, nitride or boride, mostly measured as liquid drops and then raised by 28% (the median by which the solid metals' calculated surface energies exceed their liquids' measured surface tensions), were 1.3 J/m² too high on average, and their differences hardly beat predicting none (1.15 against 1.26 J/m²). The work functions of 41 faces, nearly all of elements, were 0.31 eV off, and 0.11 eV too low on average. Works between other compounds, and the distance, are unchecked. About a fifth of the library was added after this comparison: most of its magnets, ordered alloys and semimetals, every crystal of over 24 atoms, and those with Pr, Nd or a noble gas.", "properties": {"work of separation": {"bar": "missed, with an error in a change of 1.18 J/m², against a bar of 0.45 and 1.44 for predicting no change", "least_change_taken_as_resolved": "1.45 J/m²"}, "contact potential": {"bar": "missed, with an error in a change of 0.41 eV, against a bar of 0.30 and 0.82 for predicting no change", "least_change_taken_as_resolved": "0.45 eV"}}}, "warnings": ["Nothing tests how far the two crystals would react in time, or whether this interface could be grown. Other faces, endings or oxygen contents can give very different values."], "substrate": {"formula": "Al", "space_group": "Fm-3m", "lattice_lengths_A": [3.978, 3.978, 3.978], "face": "(111)", "cells_in_the_ending": 1, "outer_planes_before_relaxing": "Al, Al at 2.3 Å", "bare_work_function_eV": 4.11}, "film": {"formula": "Rh", "space_group": "Fm-3m", "lattice_lengths_A": [3.795, 3.795, 3.795], "face": "(111)", "cells_in_the_ending": 1, "outer_planes_before_relaxing": "Rh, Rh at 2.2 Å", "note": "The lattice lengths are the unstrained crystal's, and the bare levels the strained film's.", "bare_work_function_eV": 5.21}, "fit": "13 cells of Rh(111) on 12 of Al(111), with [13-4] along [1-21], in 82.2 Å² and 150 atoms; the film is strained by +0.7% and +0.7% in the plane and −0.2% along its normal", "values": {"work_of_separation_J_per_m2": 4.81, "shortest_distance_across_A": 2.32, "contact_potential_eV": 1.09}, "standard_errors": {}, "definitions": {"work_of_separation_J_per_m2": "The energy to part the interface into two relaxed slabs, with the film still strained.", "shortest_distance_across_A": "The shortest distance between an atom of the substrate and one of the film.", "contact_potential_eV": "The film's work function less the substrate's, on the bare faces that join."}, "search": ["the learned potential PET-MAD, with D3's dispersion, relaxed 32 placings, and has a work of separation of 4.94 J/m² for this one"], "other_endings": [], "bonding": "shortest distance across 2.32 Å (Rh–Al, the film's atom first); contacts within 1.17 times their covalent radii and 0.7 Å of both atoms' shortest: Rh–Al 38.9 per nm² at 2.32–3.03 Å", "structure": {"cell_A": [[0.0, 9.743, 0.0], [-8.438, -4.872, 0.0], [0.0, 0.0, 38.4]], "symbols": "Al Al Al Al Al Al Al Al Al Al Al Al Al Al Al Al Al Al Al Al Al Al Al Al Al Al Al Al Al Al Al Al Al Al Al Al Al Al Al Al Al Al Al Al Al Al Al Al Al Al Al Al Al Al Al Al Al Al Al Al Al Al Al Al Al Al Al Al Al Al Al Al Rh Rh Rh Rh Rh Rh Rh Rh Rh Rh Rh Rh Rh Rh Rh Rh Rh Rh Rh Rh Rh Rh Rh Rh Rh Rh Rh Rh Rh Rh Rh Rh Rh Rh Rh Rh Rh Rh Rh Rh Rh Rh Rh Rh Rh Rh Rh Rh Rh Rh Rh Rh Rh Rh Rh Rh Rh Rh Rh Rh Rh Rh Rh Rh Rh Rh Rh Rh Rh Rh Rh Rh Rh Rh Rh Rh Rh Rh", "substrate_atoms": 72, "positions_from_the_learned_potential_A": [[-5.63, -1.63, 7.03], [-7.03, -0.82, 9.35], [-7.03, -2.44, 11.64], [-5.63, -1.62, 13.94], [-7.06, -0.82, 16.24], [-7.06, -2.69, 18.49], [-2.81, 8.11, 7.03], [-4.22, -0.82, 9.35], [-4.22, -2.44, 11.64], [-2.81, -1.62, 13.94], [-4.25, -0.81, 16.22], [-4.46, -2.48, 18.43], [-4.22, 0.8, 7.03], [-5.62, 1.62, 9.35], [-5.63, 0.0, 11.64], [-4.22, 0.81, 13.94], [-5.61, 1.61, 16.23], [-5.76, -0.07, 18.53], [-5.63, 3.24, 7.03], [-7.03, 4.06, 9.35], [-7.03, 2.44, 11.64], [-5.63, 3.25, 13.94], [-7.01, 4.06, 16.24], [-6.92, 2.44, 18.53], [-1.41, 0.8, 7.03], [-2.81, 1.62, 9.35], [-2.81, 0.0, 11.64], [-1.41, 0.81, 13.94], [-2.79, 1.62, 16.21], [-2.97, 0.07, 18.49], [-2.81, 3.24, 7.03], [-4.22, 4.06, 9.35], [-4.22, 2.44, 11.64], [-2.81, 3.25, 13.94], [-4.17, 4.05, 16.2], [-4.03, 2.41, 18.48], [-4.22, 5.67, 7.03], [-5.62, 6.49, 9.35], [-5.63, 4.87, 11.64], [-4.22, 5.68, 13.94], [-5.65, 6.46, 16.19], [-5.42, 4.65, 18.48], [-7.03, 5.67, 7.03], [-8.44, -3.25, 9.35], [-8.44, -4.87, 11.64], [-7.03, -4.06, 13.94], [-0.01, 1.61, 16.22], [-0.05, 9.63, 18.51], [-0.0, 3.24, 7.03], [-1.4, 4.06, 9.35], [-1.41, 2.44, 11.64], [-0.0, 3.25, 13.94], [-1.39, 4.08, 16.22], [-1.26, 2.53, 18.51], [-1.41, 5.67, 7.03], [-2.81, 6.49, 9.35], [-2.81, 4.87, 11.64], [-1.41, 5.68, 13.94], [-2.83, 6.53, 16.19], [-2.67, 5.05, 18.42], [-7.03, 0.8, 7.03], [-8.44, 1.62, 9.35], [-8.44, -0.0, 11.64], [-7.03, 0.81, 13.94], [-0.0, 6.54, 16.24], [-0.01, 5.08, 18.54], [-0.0, 8.11, 7.03], [-1.4, 8.93, 9.35], [-1.41, 7.31, 11.64], [-0.0, 8.12, 13.94], [-1.41, -0.79, 16.21], [-1.62, 7.51, 18.48], [-1.65, 5.05, 31.37], [-0.14, 5.42, 29.24], [-1.22, 6.55, 27.08], [-1.64, 5.04, 24.9], [-0.11, 5.4, 22.75], [-1.22, 6.42, 20.51], [-3.6, 3.18, 31.37], [-2.08, 3.55, 29.24], [-3.16, 4.68, 27.08], [-3.6, 3.18, 24.9], [-2.08, 3.53, 22.74], [-3.24, 4.63, 20.64], [-1.0, 2.43, 31.37], [-7.93, -2.07, 29.24], [-0.57, 3.93, 27.08], [-1.0, 2.42, 24.89], [-7.9, -2.06, 22.72], [-0.59, 3.87, 20.53], [-5.54, 1.3, 31.37], [-4.03, 1.68, 29.24], [-5.11, 2.81, 27.08], [-5.54, 1.31, 24.9], [-4.05, 1.7, 22.73], [-5.2, 2.88, 20.48], [-2.95, 0.55, 31.37], [-1.44, 0.93, 29.24], [-2.52, 2.06, 27.08], [-2.95, 0.56, 24.89], [-1.43, 0.93, 22.72], [-2.55, 2.04, 20.47], [-0.35, -0.2, 31.37], [-7.28, 5.05, 29.24], [-8.36, -3.57, 27.08], [-0.36, -0.2, 24.89], [-7.29, 5.06, 22.74], [-8.37, -3.54, 20.44], [-7.49, -0.57, 31.37], [-5.98, -0.2, 29.24], [-7.06, 0.93, 27.08], [-7.48, -0.57, 24.9], [-5.97, -0.17, 22.74], [-7.05, 0.91, 20.47], [-4.89, -1.32, 31.37], [-3.38, -0.95, 29.24], [-4.46, 0.18, 27.08], [-4.89, -1.31, 24.91], [-3.36, -0.92, 22.75], [-4.42, 0.22, 20.51], [-2.3, 7.67, 31.37], [-0.79, 8.05, 29.24], [-1.87, -0.57, 27.08], [-2.3, 7.67, 24.89], [-0.78, 8.02, 22.73], [-1.81, -0.6, 20.46], [-8.14, 2.05, 31.37], [-6.63, 2.43, 29.24], [-7.71, 3.55, 27.08], [-8.15, 2.05, 24.9], [-6.64, 2.42, 22.74], [-7.74, 3.56, 20.53], [-6.84, -3.19, 31.37], [-5.33, -2.82, 29.24], [-6.41, -1.69, 27.08], [-6.84, -3.19, 24.89], [-5.31, -2.78, 22.76], [-6.31, -1.65, 20.48], [-4.25, 5.8, 31.37], [-2.73, 6.17, 29.24], [-3.81, 7.3, 27.08], [-4.25, 5.8, 24.91], [-2.71, 6.14, 22.76], [-3.71, 7.3, 20.63], [-6.19, 3.93, 31.37], [-4.68, 4.3, 29.24], [-5.76, 5.43, 27.08], [-6.21, 3.93, 24.91], [-4.73, 4.3, 22.77], [-5.8, 5.53, 20.6]], "relaxed_positions_A": [[-5.63, -1.63, 7.03], [-7.03, -0.82, 9.35], [-7.03, -2.44, 11.64], [-5.63, -1.62, 13.94], [-7.08, -0.8, 16.29], [-7.12, -2.62, 18.56], [-2.81, 8.11, 7.03], [-4.22, -0.82, 9.35], [-4.22, -2.44, 11.64], [-2.81, -1.62, 13.94], [-4.28, -0.81, 16.28], [-4.49, -2.46, 18.52], [-4.22, 0.8, 7.03], [-5.62, 1.62, 9.35], [-5.63, 0.0, 11.64], [-4.22, 0.81, 13.94], [-5.63, 1.63, 16.29], [-5.76, -0.04, 18.61], [-5.63, 3.24, 7.03], [-7.03, 4.06, 9.35], [-7.03, 2.44, 11.64], [-5.63, 3.25, 13.94], [-7.03, 4.07, 16.29], [-6.95, 2.44, 18.61], [-1.41, 0.8, 7.03], [-2.81, 1.62, 9.35], [-2.81, 0.0, 11.64], [-1.41, 0.81, 13.94], [-2.82, 1.63, 16.27], [-2.97, 0.07, 18.57], [-2.81, 3.24, 7.03], [-4.22, 4.06, 9.35], [-4.22, 2.44, 11.64], [-2.81, 3.25, 13.94], [-4.2, 4.07, 16.25], [-4.04, 2.44, 18.57], [-4.22, 5.67, 7.03], [-5.62, 6.49, 9.35], [-5.63, 4.87, 11.64], [-4.22, 5.68, 13.94], [-5.68, 6.49, 16.25], [-5.46, 4.67, 18.55], [-7.03, 5.67, 7.03], [-8.44, -3.25, 9.35], [-8.44, -4.87, 11.64], [-7.03, -4.06, 13.94], [-0.03, 1.64, 16.27], [-0.04, 9.66, 18.59], [-0.0, 3.24, 7.03], [-1.4, 4.06, 9.35], [-1.41, 2.44, 11.64], [0.0, 3.25, 13.94], [-1.41, 4.1, 16.27], [-1.3, 2.54, 18.59], [-1.41, 5.67, 7.03], [-2.81, 6.49, 9.35], [-2.81, 4.87, 11.64], [-1.41, 5.68, 13.94], [-2.86, 6.55, 16.24], [-2.67, 5.08, 18.5], [-7.03, 0.8, 7.03], [-8.44, 1.62, 9.35], [-8.44, 0.0, 11.64], [-7.03, 0.81, 13.94], [-0.03, 6.55, 16.29], [-0.01, 5.06, 18.6], [-0.0, 8.11, 7.03], [-1.4, 8.93, 9.35], [-1.41, 7.31, 11.64], [0.0, 8.12, 13.94], [-1.43, -0.77, 16.26], [-1.59, 7.52, 18.55], [-1.65, 5.04, 31.47], [-0.14, 5.42, 29.34], [-1.22, 6.54, 27.18], [-1.64, 5.04, 25.0], [-0.12, 5.4, 22.84], [-1.22, 6.43, 20.59], [-3.6, 3.17, 31.47], [-2.08, 3.54, 29.34], [-3.16, 4.67, 27.18], [-3.6, 3.18, 25.0], [-2.09, 3.53, 22.83], [-3.24, 4.63, 20.71], [-1.0, 2.42, 31.47], [-7.93, -2.08, 29.34], [-0.57, 3.92, 27.18], [-0.99, 2.42, 24.99], [-7.91, -2.07, 22.81], [-0.58, 3.87, 20.62], [-5.54, 1.29, 31.47], [-4.03, 1.67, 29.34], [-5.11, 2.8, 27.18], [-5.54, 1.31, 25.0], [-4.05, 1.69, 22.83], [-5.21, 2.87, 20.57], [-2.95, 0.54, 31.47], [-1.44, 0.92, 29.34], [-2.52, 2.05, 27.18], [-2.94, 0.56, 24.99], [-1.43, 0.92, 22.82], [-2.56, 2.04, 20.58], [-0.35, -0.2, 31.47], [-7.28, 5.04, 29.34], [-8.36, -3.57, 27.18], [-0.36, -0.2, 24.99], [-7.29, 5.05, 22.83], [-8.37, -3.54, 20.54], [-7.49, -0.58, 31.47], [-5.98, -0.21, 29.34], [-7.06, 0.92, 27.18], [-7.48, -0.58, 25.0], [-5.98, -0.19, 22.83], [-7.06, 0.91, 20.57], [-4.89, -1.33, 31.47], [-3.38, -0.96, 29.34], [-4.46, 0.17, 27.18], [-4.88, -1.31, 25.0], [-3.37, -0.93, 22.84], [-4.42, 0.22, 20.6], [-2.3, 7.66, 31.47], [-0.79, 8.04, 29.34], [-1.87, -0.58, 27.18], [-2.29, 7.67, 25.0], [-0.79, 8.02, 22.82], [-1.83, -0.6, 20.55], [-8.14, 2.04, 31.47], [-6.63, 2.42, 29.34], [-7.71, 3.55, 27.18], [-8.14, 2.05, 25.0], [-6.65, 2.41, 22.83], [-7.75, 3.56, 20.62], [-6.84, -3.2, 31.47], [-5.33, -2.83, 29.34], [-6.41, -1.7, 27.18], [-6.84, -3.19, 24.99], [-5.31, -2.79, 22.85], [-6.31, -1.65, 20.56], [-4.25, 5.79, 31.47], [-2.73, 6.17, 29.34], [-3.81, 7.29, 27.18], [-4.24, 5.8, 25.01], [-2.72, 6.14, 22.86], [-3.73, 7.3, 20.71], [-6.19, 3.92, 31.47], [-4.68, 4.29, 29.34], [-5.76, 5.42, 27.18], [-6.21, 3.93, 25.01], [-4.72, 4.3, 22.85], [-5.8, 5.52, 20.69]], "largest_force_eV_per_A": 0.017}, "run_times": ["structure search with the learned potential PET-MAD and D3 (150 atoms): 171 s on 16 vCPUs (AMD EPYC).", "r²SCAN+rVV10 relaxation of a slab in our DFT code, 3 runs (72 to 150 atoms): 25 to 234 s each on 16 vCPUs (AMD EPYC).", "r²SCAN+rVV10 single point of a slab in our DFT code, 3 runs (72 to 150 atoms): 26 to 261 s each on 16 vCPUs (AMD EPYC)."]}